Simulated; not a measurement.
{"formula": "C6H4BrCu2N5", "space_group": "Cc", "property": "Seebeck coefficient against doping and temperature", "of": {"carriers": "holes"}, "method": {"name": "Boltzmann equation at a constant relaxation time, on HSE06's bands with spin–orbit coupling, as our own script fitted them to its levels and r²SCAN's", "program": "The DFT code and BoltzTraP2 26.3.1", "known_error": "In our only tests with gaps over 1 eV in r²SCAN, on three oxides and TiCoSb, whose gaps reach 2.2 eV, it fell short of all 14 measured coefficients, typically by a third."}, "notes": ["BoltzTraP2 interpolated the bands from 171 k-points that symmetry leaves distinct, and misses further points near the edges by about 2 meV.", "Each mass is that of one parabolic band with as many holes and the same conductivity or Seebeck coefficient.", "While one sign of carrier conducts, the coefficient depends on how the relaxation time changes with energy, and not on its length. The second set of values has scattering in proportion to the density of states, which in doped crystals missed measurements by more, nearly always falling short, and sometimes had the wrong sign.", "The highest power factor is sought among the dopings of 10¹⁷ to 10²¹ per cm³ that give the coefficient the carriers' own sign, and leave the Fermi level within 0.5 eV of the gap.", "Doping only moves the Fermi level in the static crystal's bands, which is crude at 10²¹ per cm³. Phonon drag and polarons are left out, and whether the crystal can be so doped or so heated isn't calculated.", "The remaining notes are on the crystal's structure and ground state.", "r²SCAN binds monovalent Cu in halides too weakly against divalent Cu and the metal, by 0.3 to 0.5 eV for each Cu atom in our tests against measurement. So it makes the real CuCl, CuBr and CuI unstable, and halides with less Cu too stable.", "r²SCAN+rVV10 puts Cu's and Ag's filled d levels too high, so such a compound's gap is typically 0.6 to 1.1 eV too narrow, and can close."], "caution": "Some of these results are doubtful; see the notes after them.", "structure": {"cell": {"a": 19.565, "b": 3.679, "c": 11.498, "beta": 103.43}, "sites": [["Cu", "4a", 0, 0.03, 0], ["Cu", "4a", 0.0977, 0.1493, 0.8151], ["C", "4a", 0.2143, 0.0437, 0.7173], ["C", "4a", 0.2446, 0.3288, 0.9006], ["C", "4a", 0.2809, 0.0932, 0.6996], ["C", "4a", 0.3131, 0.3812, 0.8909], ["C", "4a", 0.3318, 0.2717, 0.7863], ["C", "4a", 0.3985, 0.3556, 0.7577], ["N", "4a", 0.1949, 0.1678, 0.8152], ["N", "4a", 0.4055, 0.325, 0.645], ["N", "4a", 0.4576, 0.4885, 0.8289], ["N", "4a", 0.4693, 0.4424, 0.646], ["N", "4a", 0.5017, 0.4612, 0.2565], ["H", "4a", 0.1743, 0.0954, 0.1516], ["H", "4a", 0.227, 0.4283, 0.9776], ["H", "4a", 0.2936, -0.0025, 0.6181], ["H", "4a", 0.3497, 0.5197, 0.9624], ["Br", "4a", 0.0906, 0.4694, 0.5059]], "relaxed_in": "r²SCAN+rVV10", "starting_structure": "a measured one from the Crystallography Open Database"}, "values": {"net_doping_per_cm3": [1e+18, 1e+19, 1e+20, 1e+21], "seebeck_coefficient_microvolt_per_K": {"300 K": [639, 441, 247, 92], "600 K": [718, 520, 322, 132], "900 K": [757, 559, 361, 165]}, "seebeck_coefficient_with_scattering_by_density_of_states_microvolt_per_K": {"300 K": [593, 396, 203, 55], "600 K": [677, 479, 283, 100], "900 K": [723, 525, 327, 134]}, "seebeck_coefficient_by_axis_microvolt_per_K": {"best conducting": {"300 K": [631, 432, 237, 65], "600 K": [697, 498, 300, 153], "900 K": [779, 581, 383, 186]}, "second": {"300 K": [654, 456, 263, 120], "600 K": [742, 543, 346, 107], "900 K": [732, 534, 336, 138]}, "third": {"300 K": [603, 405, 214, 69], "600 K": [698, 500, 304, 126], "900 K": [749, 551, 354, 164]}}, "conductivity_over_relaxation_time_1e18_per_ohm_m_s": {"300 K": [0.0084, 0.084, 0.81, 6.4], "600 K": [0.0063, 0.063, 0.62, 5.2], "900 K": [0.0046, 0.046, 0.46, 3.9]}, "conductivity_over_relaxation_time_by_axis_1e18_per_ohm_m_s": {"best conducting": {"300 K": [0.015, 0.15, 1.4, 9.6], "600 K": [0.0096, 0.096, 0.93, 8.5], "900 K": [0.0074, 0.074, 0.73, 6.7]}, "second": {"300 K": [0.01, 0.1, 0.99, 9.4], "600 K": [0.009, 0.09, 0.9, 7.0], "900 K": [0.0064, 0.064, 0.62, 4.9]}, "third": {"300 K": [0.00043, 0.0042, 0.038, 0.23], "600 K": [0.00025, 0.0025, 0.024, 0.18], "900 K": [0.00017, 0.0017, 0.017, 0.14]}}, "fermi_level_below_the_valence_band_top_eV": {"300 K": [-0.13, -0.07, -0.01, 0.09], "600 K": [-0.33, -0.21, -0.08, 0.06], "900 K": [-0.54, -0.36, -0.18, 0.02]}, "conductivity_mass_in_electron_masses": {"300 K": [3.3, 3.4, 3.5, 4.4], "600 K": [4.5, 4.5, 4.6, 5.4], "900 K": [6.1, 6.1, 6.2, 7.2]}, "seebeck_mass_in_electron_masses": {"300 K": [3.1, 3.1, 3.1, 3.3], "600 K": [2.8, 2.8, 2.8, 2.6], "900 K": [2.6, 2.6, 2.6, 2.4]}, "highest_power_factor_over_relaxation_time_1e10_W_per_m_K2_s": {"300 K": 6.0, "600 K": 10, "900 K": 11}, "doping_at_that_power_factor_per_cm3": {"300 K": 3e+20, "600 K": 5e+20, "900 K": 7e+20}, "seebeck_coefficient_at_that_power_factor_microvolt_per_K": {"300 K": 153, "600 K": 182, "900 K": 191}, "gap_of_these_bands_eV": 2.37}, "ground_state": {"method": "r²SCAN+rVV10", "program": "dft", "energy_above_hull_meV_per_atom": 268, "magnetic_order": "none"}, "notes_on_the_results": {"notes": ["The bands are r²SCAN's, corrected by a fit to HSE06's own levels at 36 k-points. Near the edges the fit misses a point that is left out of it by about 8 meV, on average.", "The bands have a gap of 2.37 eV, against a gap of 1.34 eV in r²SCAN with spin–orbit coupling.", "Within 0.3 eV of their top, the valence bands have maxima at the zone-boundary point k = (1, 0, 0) (one valley), at the zone-boundary point k = (1, 0, −0.5) (one valley, in one spin–orbit branch, 0.11 eV lower), at the zone-boundary point k = (0, 0, 0.5) (one valley, in one spin–orbit branch, 0.11 eV lower) and at the zone-boundary point k = (1, 0, 0) (one valley, 0.26 eV lower). Here k is in the reciprocal axes of the conventional cell. Near the valence band's top the fit misses one of HSE06's own levels by 34 meV, so a valley there may be only the fit's, and the holes' masses and coefficients may be well off. Valleys with a barrier of under 15 meV between them count as one. Where the coupling parts the spins, a valley that is named for a point may lie beside it.", "The values without an axis are for grains of all orientations side by side. In so low a symmetry the axes are the conductivity's principal ones, which are found anew at each doping and temperature. It can conduct under 5% as well along the third as it does at best, so the coefficient there is of little use."]}, "run_times": {"this_property": ["r²SCAN single point (36 atoms, 24 k-points): 21 s on 4 vCPUs (AMD EPYC).", "r²SCAN single point (36 atoms, 120 k-points): 20 s on 16 vCPUs (AMD EPYC).", "r²SCAN single point with band energies, 2 runs (36 atoms, 24 k-points): 15 s (bands at 25 k-points) and 24 s (bands at 63 k-points) on 16 vCPUs (AMD EPYC).", "r²SCAN+SOC single point with band energies, 5 runs (36 atoms, 24 k-points): from 32 s (bands at 6 k-points) to 2.4 min (bands at 66 k-points) on 16 vCPUs (Intel Xeon), summing to 7.0 min.", "Gaussian-process model of a hybrid's correction to the bands, 3 runs: 1 to 2 s each on 4 vCPUs (AMD EPYC), summing to 5 s.", "HSE06+SOC single point with band energies, 3 runs (36 atoms, 10 k-points, light settings): from 5.5 min (bands at 9 k-points) to 6.0 min (bands at 12 k-points) on 32 vCPUs (Intel Xeon), summing to 17 min.", "BoltzTraP2, band interpolation and Boltzmann transport (36 atoms, 30 bands, 171 irreducible k-points): 6 s on 4 vCPUs (AMD EPYC).", "BoltzTraP2, band interpolation and search for valleys (36 atoms, 30 bands, 171 irreducible k-points): 3 s on 4 vCPUs (AMD EPYC).", "Together these used 11 vCPU-hours."]}}